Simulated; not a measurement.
{"formula": "PbHg2CdF8", "space_group": "I-4m2", "property": "relaxed structure and formation energy", "method": {"name": "r²SCAN", "program": "dft", "known_error": "On oxides and halides in our tests, it missed measured formation enthalpies by 0.07 eV per atom and volumes by 1% on average. Its competing phases and elements may have used any of our builds. Put on one zero, their energies agreed within 0.13 meV per atom in nine of ten, but about one magnetic run in fifty ended in another state."}, "notes": ["A learned potential took the relaxation's first steps, and DFT finished it. No distortion of lower symmetry was looked for, except any that an order of spins or orbitals brings, so the crystal may be unstable against one.", "The values with spin–orbit coupling rest on a further run, with no atom moved. All the others leave it out. In our tests on four compounds of Pb, formation energies lay 0.12 eV per atom below measured enthalpies on average without the coupling, and 0.03 below with it.", "The hull is built from a list of measured and predicted phases of these elements, in the same method. Most of those were relaxed by a learned potential and then loosely by DFT, which in a few left the potential's cell as it was.", "Without spin–orbit coupling, which lowers free atoms of Tl, Pb, Bi and Po, the cohesive energy is too high.", "A label such as Hg1 counts that element's sites, in the structure's order.", "Our list of phases has no other structure of this formula, so none was compared.", "Without spin–orbit coupling, the gap in r²SCAN of a halide of Tl or Pb is typically about 10% too narrow."], "structure": {"cell": {"a": 5.59, "c": 11.202}, "sites": [["Pb", "2a", 0, 0, 0], ["Hg", "2b", 0, 0, 0.5], ["Hg", "2c", 0, 0.5, 0.25], ["Cd", "2d", 0, 0.5, 0.75], ["F", "16j", 0.2396, 0.2481, 0.63]], "relaxed_in": "r²SCAN", "before_relaxation": {"source": "a calculated one from the Alexandria database", "space_group": "I-4m2", "cell": {"a": 5.684, "c": 11.386}, "sites": [["Pb", "2a", 0, 0, 0], ["Hg", "2b", 0, 0, 0.5], ["Hg", "2c", 0, 0.5, 0.25], ["Cd", "2d", 0, 0.5, 0.75], ["F", "16j", 0.241, 0.2493, 0.6293]]}}, "values": {"formation_energy_eV_per_atom": -2.068, "energy_above_hull_meV_per_atom": 7, "cohesive_energy_eV_per_atom": 3.05, "band_gap_eV": 2.44, "gap_is_direct": false, "least_direct_gap_eV": 3.23, "density_g_per_cm3": 8.28, "volume_Å3_per_atom": 14.59, "magnetic_order": "none", "formation_energy_with_spin_orbit_eV_per_atom": -2.023, "band_gap_with_spin_orbit_eV": 2.43, "least_direct_gap_with_spin_orbit_eV": 3.2, "dimensions_of_bonding": 3, "is_polar": false, "nearest_neighbours_Å": {"Cd–F": 2.36, "Hg–F": 2.42, "Pb–F": 2.49}, "neighbours": {"Pb": "8 F at 2.49 Å [PbF₈ cube]", "Hg1": "8 F at 2.42 Å [HgF₈ cube]", "Hg2": "8 F at 2.42 Å [HgF₈ cube]", "Cd": "8 F at 2.36 Å [CdF₈ cube]", "F": "1 Cd at 2.36 Å, 2 Hg at 2.42 Å and 1 Pb at 2.49 Å"}, "shortest_distances_of_other_pairs_Å": {"Pb–Hg": 3.95, "Hg–Cd": 3.95, "Pb–Cd": 3.96, "Hg–Hg": 3.96}, "lowest_mixture_of_other_formulas": [{"formula": "PbHg4F10", "space_group": "I4/m", "share_of_atoms": 0.536, "formation_energy_eV_per_atom": -1.808, "structure_is_by_analogy": true}, {"formula": "CdF2", "space_group": "Fm-3m", "share_of_atoms": 0.25, "formation_energy_eV_per_atom": -2.495, "structure_is_from": "the Materials Project"}, {"formula": "Pb2HgF6", "space_group": "P-3", "share_of_atoms": 0.214, "formation_energy_eV_per_atom": -2.248, "structure_is_from": "our own calculations"}], "energy_above_that_mixture_meV_per_atom": 7}, "notes_on_the_results": {"notes": ["Through its 8 F, Pb shares edges with 8 Hg and 4 Cd. Through its 8 F, each Hg shares edges with 4 Pb, 4 Hg and 4 Cd. Through its 8 F, Cd shares edges with 4 Pb and 8 Hg.", "The formation energy is relative to fcc Pb, solid Hg, hcp Cd and F₂ molecules.", "No moments survive from a start with parallel spins.", "The band gap is indirect, from the zone-boundary point k = (0.5, 0.5, 0.5) to Γ. The least direct gap lies at a point near k = (0.31, 0.03, 0.42). Here k is in the reciprocal axes of the conventional cell."]}, "run_times": {"relaxation_and_ground_state": ["The learned potential PET-MAD, first guess at the structure, which DFT may not use (12 atoms): 11 s on 4 vCPUs (Intel Xeon).", "r²SCAN single point, 2 runs (12 atoms): 8 s (32 k-points) and 18 s (75 k-points, spin-polarised) on 4 vCPUs (Intel Xeon).", "r²SCAN relaxation (12 atoms, 75 k-points, 5 steps): 16 s on 4 vCPUs (Intel Xeon).", "r²SCAN relaxation (12 atoms, 245 k-points, 2 steps): 12 s on 16 vCPUs (Intel Xeon).", "r²SCAN single point with band energies, 2 runs (12 atoms, 75 k-points): 18 s (bands at 39 k-points) and 33 s (bands at 36 k-points) on 4 vCPUs (Intel Xeon).", "r²SCAN+SOC single point with band energies (12 atoms, 32 k-points, bands at 11 k-points): 40 s on 4 vCPUs (Intel Xeon).", "Together these used 13 vCPU-minutes."]}}